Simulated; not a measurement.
{"material": "amorphous SiO₂/largely crystalline HfO₂ with an oxide layer of Sm, at 3.6×10¹⁴ cations/cm²", "family": "thinner and thicker dipole layers between amorphous silica and largely crystalline hafnia", "design": {"dopant": "Sm", "codopant": null, "share": 50, "cations": 4}, "added_cations_1e14_per_cm2": {"Sm": 3.63}, "method": "Learned potentials made this structure. NEP89 quenched the two films, and PET-MAD relaxed them, and then, with every mass set to 25 u, melted the middle of the stack at 5000 K, held it at 3200 K for 4.5 ps, cooled it to 1400 K in 9 ps and then to 100 K, and relaxed it. r²SCAN in our DFT code at 500 eV (PAW, Γ point, dipole correction) then relaxed it for up to 12 steps, towards 0.12 eV/Å. Atoms tagged 0 stayed where the potentials put them, and those tagged 2 moved as one body. The undoped stacks' and crystalline oxides' values were calculated beforehand in our DFT code, with the same PAW files. A threshold shift is the vacuum step of a blank, which is the same stack with a layer of HfO₂, less this stack's. The learned potential is poor for open 4f shells, so it melted Y in place of Sm, and only the DFT relaxation tells the two apart. There Sm is trivalent, with its 4f electrons held in the core, so their levels are left out of the gap. The blank's layer has as many cations as this one. What HSE06 adds to the blank is taken from a blank with eight. No cell was tested for whether bonds still join the silica to the hafnia.", "check_against_measurements": "At this dose the method failed its check. With La, Al and Y, mean shifts from the blank were 0.165 V off, where predicting no shift gives 0.166, though the three came out in the measured order. From the stack with no layer, which wasn't the check's zero, they were 0.05 V off. The measured values were interpolated or scaled from other doses, and the other elements and quantities are unchecked at this one. No measured shift was compared for Sm.", "limits": "There is no silicon channel, gate metal or fixed charge, and the layer was put at the interface by hand. The potentials have no explicit long-range electrostatics. PET-MAD's energies favour large dipoles more than r²SCAN's do, so it probably exaggerates differences between layers. The slab's free faces can set its gap. The melt's height is fixed by an assumed volume for each oxide, which the added thickness mostly repeats.", "note": "This is one small glass. Its step scatters from glass to glass by 0.6 to 1.2 V, depending on the layer, so only the mean of many is a prediction. A state's shares are as our DFT code divides it among the atoms, and another division would give other shares.", "caution": "Some of these results are doubtful; see the notes after them.", "zero_of_the_shifts": "The blank only adds HfO₂ to HfO₂, which should shift nothing, yet its vacuum step lies 0.21 ± 0.05 V from that of the stack with no layer, for an unknown cause. So the zero of these shifts is unsure by about that much, and those from the blank were mostly more negative than the measured ones.", "threshold_shift_of_all_cells_V": {"mean": -0.344, "standard_error": 0.074, "cells": 128, "mean_from_the_stack_with_no_layer": -0.13}, "r2SCAN": {"vacuum_step_hafnia_less_silica_eV": -1.015, "slab_gap_eV": 4.405, "highest_filled_state_shares": {"O": 0.95, "Si": 0.02, "Hf": 0.02, "Sm": 0.01}, "lowest_empty_state_shares": {"O": 0.39, "Si": 0.0, "Hf": 0.6, "Sm": 0.0}, "threshold_shift_V": -0.34, "largest_force_left_eV_per_angstrom": 0.419, "dopants": {"Sm": {"effective_coordination_number": 4.81, "oxygen_bond_angstrom": 2.317, "share_of_its_oxygens_on_Si": 0.73, "share_of_its_oxygens_on_Hf": 0.47}}, "Si_O_Si_bridges": 40, "oxygens_on_one_Si": 16, "O_O_bonds": 0}, "structure_from_the_learned_potentials": {"cell_angstrom": [10.5, 10.5, 28.0], "elements": "O O O O O O Si Si O Si Si O Si Si O O O Si O O O O O Si O Si O O O O O O Si O O Si Si Si O Si O O O O Si O O O Si O O Si Si Si O Si O O O Si O Si O O O Si O O O Si O O O Hf O Hf O O Hf O O O O O Hf Hf O O O O O O Hf O Hf O O O O Hf O O O O O O Hf Hf Hf Hf O O Hf O O O Hf Hf O O O Hf O O O Hf Hf Hf O Hf O O O Hf Hf O O Hf O O O O O Hf O Sm O O O Sm Sm Sm O O", "tags": "0100101101011100000011111000011001011101100101010000111000100011111111112112211222121222121121121111222111121211222221222121222221211211121121111111111111", "positions_angstrom": [[6.141, 8.973, 7.39], [0.032, 3.65, 12.526], [9.391, 1.949, 9.15], [10.166, 5.298, 6.344], [0.837, 7.765, 9.989], [6.963, 2.756, 8.503], [8.346, 3.223, 9.269], [0.768, 8.877, 13.832], [1.742, 6.793, 5.572], [4.537, 8.762, 10.619], [8.683, 5.002, 6.95], [8.731, 0.381, 11.221], [5.625, 6.273, 15.324], [3.291, 9.404, 18.035], [5.403, 3.307, 6.545], [3.148, 7.397, 7.749], [1.824, 9.548, 8.073], [3.17, 6.574, 6.344], [3.683, 3.306, 8.523], [4.172, 9.455, 9.14], [5.782, 8.542, 11.703], [3.441, 2.694, 15.415], [9.221, 6.416, 10.997], [3.55, 3.343, 10.14], [4.328, 7.157, 10.271], [0.199, 6.823, 6.095], [8.494, 9.266, 6.666], [4.538, 7.1, 5.616], [6.724, 8.22, 5.095], [4.148, 1.909, 10.531], [10.42, 4.528, 15.415], [7.877, 6.436, 6.729], [0.592, 8.653, 8.66], [2.096, 3.625, 10.788], [10.077, 9.801, 9.144], [9.029, 0.413, 9.62], [0.158, 7.121, 11.326], [5.953, 8.729, 13.344], [7.638, 0.006, 8.905], [8.013, 5.358, 11.329], [4.826, 9.61, 14.049], [3.407, 5.007, 6.596], [8.854, 4.558, 8.524], [1.154, 5.945, 11.796], [5.357, 8.448, 6.033], [7.851, 5.124, 12.897], [4.016, 9.436, 6.376], [2.446, 4.429, 13.343], [8.147, 7.855, 5.884], [7.968, 3.675, 6.265], [6.979, 1.038, 6.557], [7.304, 10.127, 7.378], [4.548, 0.948, 11.749], [5.226, 5.808, 10.009], [7.451, 9.591, 13.284], [4.506, 4.257, 7.512], [0.11, 7.644, 7.496], [5.345, 5.358, 8.425], [6.152, 7.312, 14.138], [3.329, 9.028, 7.824], [9.567, 7.525, 5.116], [6.842, 2.643, 6.893], [8.132, 3.783, 10.765], [1.403, 2.475, 17.167], [3.841, 9.999, 11.485], [7.635, 0.496, 12.395], [4.518, 4.532, 10.781], [4.07, 1.689, 13.097], [6.703, 5.998, 10.597], [1.395, 4.354, 12.096], [0.036, 8.305, 12.453], [10.356, 7.72, 19.064], [10.333, 3.51, 22.903], [10.442, 8.947, 17.441], [6.969, 2.466, 19.007], [10.332, 10.201, 21.378], [5.082, 9.082, 21.09], [6.785, 5.173, 19.212], [5.034, 6.351, 18.768], [5.081, 6.36, 20.891], [5.082, 3.831, 21.081], [6.83, 3.511, 22.9], [3.389, 2.277, 18.829], [8.582, 9.086, 21.085], [5.272, 1.305, 18.712], [6.832, 4.949, 21.371], [10.334, 6.317, 22.843], [10.33, 1.067, 22.855], [6.892, 10.412, 18.936], [1.581, 9.081, 21.086], [10.447, 5.17, 19.113], [3.283, 5.379, 19.334], [1.581, 7.608, 22.475], [10.259, 2.474, 19.009], [3.36, 3.479, 17.229], [8.583, 3.836, 21.089], [1.944, 10.021, 17.293], [8.288, 1.423, 13.626], [5.39, 2.395, 17.086], [6.591, 8.929, 17.448], [5.089, 1.11, 20.894], [8.582, 6.363, 20.888], [3.329, 8.757, 22.905], [8.519, 8.213, 17.347], [3.374, 7.835, 18.427], [3.262, 10.366, 19.338], [8.681, 1.342, 18.617], [1.582, 2.362, 22.479], [6.861, 3.952, 17.473], [5.081, 7.61, 22.478], [1.879, 4.964, 17.215], [1.087, 7.374, 16.911], [10.334, 4.947, 21.372], [3.332, 6.314, 22.847], [1.586, 6.358, 20.889], [10.33, 8.758, 22.902], [3.332, 10.195, 21.377], [8.648, 10.448, 15.092], [6.831, 6.317, 22.846], [6.832, 8.759, 22.903], [8.583, 1.116, 20.894], [1.472, 1.279, 18.759], [1.584, 3.829, 21.085], [4.665, 9.982, 17.351], [3.333, 3.508, 22.902], [3.333, 4.947, 21.372], [8.581, 7.613, 22.473], [5.083, 2.363, 22.476], [3.334, 1.066, 22.846], [8.54, 6.667, 18.802], [1.578, 1.109, 20.897], [6.676, 7.667, 19.058], [4.92, 4.802, 17.522], [6.832, 10.201, 21.379], [10.314, 3.941, 17.361], [8.55, 5.247, 17.403], [4.1, 5.758, 15.0], [8.582, 2.363, 22.48], [6.982, 10.06, 15.881], [10.395, 10.39, 19.154], [6.836, 1.068, 22.854], [8.565, 2.749, 16.947], [5.664, 7.181, 16.725], [1.556, 6.425, 18.694], [9.414, 0.292, 16.903], [4.399, 3.799, 13.889], [10.031, 9.0, 14.993], [1.853, 7.803, 14.266], [6.468, 4.845, 15.403], [3.269, 0.433, 14.724], [9.021, 3.735, 13.967], [1.778, 5.913, 15.127], [6.2, 0.931, 11.814], [1.419, 10.358, 13.831]]}, "structure_after_r2SCAN": {"cell_angstrom": [10.5, 10.5, 28.0], "elements": "O O O O O O Si Si O Si Si O Si Si O O O Si O O O O O Si O Si O O O O O O Si O O Si Si Si O Si O O O O Si O O O Si O O Si Si Si O Si O O O Si O Si O O O Si O O O Si O O O Hf O Hf O O Hf O O O O O Hf Hf O O O O O O Hf O Hf O O O O Hf O O O O O O Hf Hf Hf Hf O O Hf O O O Hf Hf O O O Hf O O O Hf Hf Hf O Hf O O O Hf Hf O O Hf O O O O O Hf O Sm O O O Sm Sm Sm O O", "tags": "0100101101011100000011111000011001011101100101010000111000100011111111112112211222121222121121121111222111121211222221222121222221211211121121111111111111", "positions_angstrom": [[6.141, 8.973, 7.39], [0.025, 3.496, 12.363], [9.391, 1.949, 9.15], [10.166, 5.298, 6.344], [0.944, 7.751, 9.959], [6.963, 2.756, 8.503], [8.346, 3.217, 9.268], [0.585, 8.786, 13.743], [1.742, 6.793, 5.572], [4.542, 8.686, 10.577], [8.683, 5.002, 6.95], [8.682, 0.385, 11.2], [5.828, 6.047, 15.007], [3.548, 8.981, 17.756], [5.403, 3.307, 6.545], [3.148, 7.397, 7.749], [1.824, 9.548, 8.073], [3.17, 6.574, 6.344], [3.683, 3.306, 8.523], [4.172, 9.455, 9.14], [5.862, 8.558, 11.561], [3.618, 2.419, 15.279], [9.305, 6.362, 10.661], [3.582, 3.267, 10.121], [4.303, 7.087, 10.282], [0.199, 6.823, 6.095], [8.494, 9.266, 6.666], [4.538, 7.1, 5.616], [6.724, 8.22, 5.095], [4.194, 1.818, 10.458], [10.642, 4.344, 15.225], [7.877, 6.436, 6.729], [0.592, 8.653, 8.66], [2.099, 3.537, 10.67], [10.077, 9.801, 9.144], [9.026, 0.413, 9.62], [0.196, 7.009, 11.205], [6.067, 8.641, 13.218], [7.638, 0.006, 8.905], [8.09, 5.406, 11.214], [4.914, 9.442, 13.98], [3.407, 5.007, 6.596], [8.854, 4.558, 8.524], [1.154, 5.839, 11.791], [5.357, 8.448, 6.033], [8.145, 5.374, 12.791], [4.016, 9.436, 6.376], [2.498, 4.243, 13.187], [8.147, 7.855, 5.884], [7.968, 3.675, 6.265], [6.979, 1.038, 6.557], [7.304, 10.127, 7.378], [4.481, 0.816, 11.683], [5.232, 5.757, 10.017], [7.52, 9.521, 13.212], [4.506, 4.257, 7.512], [0.11, 7.644, 7.496], [5.345, 5.358, 8.425], [6.321, 7.185, 13.906], [3.329, 9.028, 7.824], [9.567, 7.525, 5.116], [6.842, 2.643, 6.893], [8.083, 3.785, 10.756], [1.63, 2.129, 16.952], [3.779, 9.851, 11.472], [7.607, 0.46, 12.401], [4.558, 4.448, 10.78], [3.774, 1.465, 12.953], [6.708, 6.0, 10.578], [1.392, 4.202, 12.0], [-0.018, 8.122, 12.377], [10.587, 7.244, 18.821], [10.567, 3.026, 22.625], [10.635, 8.536, 17.212], [7.244, 2.026, 18.7], [10.565, 9.716, 21.1], [5.316, 8.598, 20.813], [6.996, 4.71, 18.942], [5.284, 5.94, 18.482], [5.315, 5.876, 20.614], [5.316, 3.346, 20.804], [7.063, 3.027, 22.623], [3.598, 1.812, 18.597], [8.815, 8.601, 20.807], [5.487, 0.849, 18.457], [7.065, 4.465, 21.094], [10.568, 5.832, 22.565], [10.563, 0.583, 22.577], [7.128, 9.963, 18.788], [1.814, 8.596, 20.808], [10.686, 4.714, 18.805], [3.531, 4.872, 19.019], [1.814, 7.124, 22.197], [10.457, 2.026, 18.764], [3.569, 3.153, 17.086], [8.816, 3.351, 20.811], [2.255, 9.659, 16.96], [8.258, 1.388, 13.59], [5.573, 2.014, 16.89], [6.879, 8.559, 17.213], [5.323, 0.625, 20.616], [8.815, 5.878, 20.611], [3.562, 8.272, 22.627], [8.755, 7.78, 17.166], [3.627, 7.404, 18.143], [3.444, 9.898, 19.076], [8.929, 0.882, 18.386], [1.815, 1.877, 22.202], [7.072, 3.486, 17.23], [5.315, 7.125, 22.2], [2.108, 4.651, 16.901], [1.377, 7.09, 16.693], [10.568, 4.463, 21.094], [3.566, 5.829, 22.569], [1.82, 5.873, 20.611], [10.564, 8.273, 22.624], [3.565, 9.71, 21.099], [9.05, 10.463, 14.988], [7.065, 5.833, 22.568], [7.066, 8.274, 22.626], [8.816, 0.631, 20.616], [1.683, 0.84, 18.485], [1.817, 3.344, 20.807], [4.961, 9.573, 17.176], [3.567, 3.024, 22.624], [3.566, 4.462, 21.094], [8.814, 7.128, 22.196], [5.317, 1.879, 22.198], [3.568, 0.582, 22.568], [8.759, 6.215, 18.545], [1.811, 0.624, 20.619], [6.903, 7.232, 18.806], [5.202, 4.456, 17.156], [7.066, 9.716, 21.101], [10.567, 3.556, 17.042], [8.724, 4.81, 17.122], [4.273, 5.654, 14.685], [8.816, 1.878, 22.202], [7.478, 9.981, 15.973], [10.639, 9.904, 18.942], [7.07, 0.584, 22.576], [8.807, 2.322, 16.516], [5.94, 6.846, 16.457], [1.796, 6.006, 18.429], [9.982, 0.028, 16.739], [4.534, 3.539, 13.685], [9.952, 8.57, 14.96], [2.011, 8.156, 14.116], [6.615, 4.578, 14.96], [3.046, 0.045, 14.545], [8.969, 3.709, 13.908], [1.951, 5.881, 14.817], [6.125, 0.906, 11.903], [0.682, 10.428, 13.869]]}, "notes_on_the_results": {"known_limit": "Where our DFT code holds a lanthanide's 4f shell in the core, it uses pslibrary's PAW files with an added f projector. That projector was set by agreement with VASP, so a repeat in VASP isn't wholly independent. "}, "run_times": ["melt and quench of 2 cells with the learned potential PET-MAD, 64 runs (154 atoms): 2,962 to 6,970 s each on 4 vCPUs (AMD EPYC).", "r²SCAN relaxation in our DFT code, 128 runs (154 atoms): 125 to 928 s each on 16 vCPUs (AMD EPYC, Intel Xeon).", "HSE06 single point in our DFT code, 4 runs (154 atoms): 391 to 704 s each on 16 vCPUs (AMD EPYC, Intel Xeon)."]}